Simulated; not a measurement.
{"property": "XPS core-level shifts at a defect", "host": "hafnon, HfSiO₄", "formula": "HfSiO4", "space_group": "I4_1/amd", "defect": "a vacancy of O", "symbol": "v_O(+2)", "charge": 2, "series": ["Core-level shifts of the host's atoms around native defects in hafnon, HfSiO₄"], "method": "Every value is calculated by DFT, and not measured, in the plane-wave PAW program VASP 6.6.1. The cell has 180 sites, on a lattice from r²SCAN in our DFT code, with one mean-value k-point, a cutoff of 410 eV and the PAW files Hf_sv_GW, O and Si_GW. The start is the lowest state of this charge in an earlier search of many sites, shapes and spins, in r²SCAN and HSE06. Its relaxation is in the meta-GGA r²SCAN, as a closed shell. That state's bonds, charges and core levels are used to choose at most three atoms, within 5.5 Å of the defect. On that structure, r²SCAN, the screened hybrid HSE06 and the GGA PBEsol give each one's binding energy as the difference of two total energies (ΔSCF), without and with a whole core hole. Its electron leaves the cell, the valence electrons relax, and the atoms and the other core electrons are held. The hole has no spin, and there is no spin–orbit coupling. Such an energy holds a constant of the PAW file, so only its shift is given, from a reference in the same supercell. Our own code aligns each cell with the perfect one by its far atoms' core levels, and takes out the potential of a charged defect's images, as Kumagai and Oba's point charges (Phys. Rev. B 89, 195205) in the crystal's calculated static permittivity. Bader charges are from critic2, with the smooth valence density summed in the whole density's basins, so they can differ from all-electron ones. The warm-ups start from neutral atoms' density, which in a charged cell draws a harmless warning from VASP's mixer (BRMIX).", "definitions": "A positive shift is to a higher binding energy. It's that between two peaks of one sample, with one Fermi level, in the limit of few defects. A defect that moves the Fermi level also moves all the peaks together, which isn't counted. A charged defect's own potential is counted, with no screening by free carriers or by a nearby defect of the other sign. The initial-state part is from the Kohn–Sham core level in the ground state, and the screening part is the rest, which is negative where the electrons screen the hole better than at the reference. The final state is the one that an SCF with a closed shell reached, and there are no satellites, widths or intensities. Few atoms lie beside a dilute defect, so a shift doesn't show that its peak could be seen. A small v is a vacancy.", "lab_check": "This method missed its lab check, whose mark was a mean miss of 25%. On 36 shifts of a host's atom with one or two known bonds changed, r²SCAN's mean miss was 0.63 eV, or 56% of the measured shifts' mean size (59% in HSE06 and 52% in PBEsol). Of the 34 that were measured at 0.3 eV or more, it gave 33 the right sign and 1 almost no shift, but it gave the smaller shift of Si–H in silicon the wrong sign. All are lines of O, C, Si, Ge or As, so no metal's line was checked, and none was measured at a lone defect in a bulk crystal. They are of the same bond at a surface, at an interface or in a film, where its strain, screening and charge differ. Our shift was too large in 13 of the 14 where our defect was charged (mostly O–H), and too small in 15 of the 22 where it was neutral. On 6 shifts between two forms of a guest, mostly in heavily doped or implanted samples, r²SCAN's mean miss was 2.55 eV (89%), with every sign right. Most of that miss is from two shifts in SiO₂ between forms of opposite charge, which it made about 2.5 times too large.", "known_error": "In our tests in r²SCAN, a cell about twice as large moved 35 shifts at 16 charged defects by a mean 0.02 eV (1.5% of their mean size) and at most 0.08, and 12 shifts at 6 neutral ones by a mean 0.04 eV (6%) and at most 0.15, at a deep defect in silicon. A cutoff of 600 eV with harder PAW files for the light elements moved 20 shifts by a mean 0.01 eV (0.7%). Like atoms' core levels in the perfect cells differ by up to 0.04 eV, and mostly by under 0.01, so a shift of under 0.1 eV means little. Searching 61 defects again, with three times the random moves, found a lower state at 7 of their 183 stable charges (4%).", "notes": ["In our tests on a few gas molecules, this PAW file for Hf, with its frozen core, made Hf 4f shifts from the HfO₂ molecule's line about 0.3 eV (19%) larger than all-electron ΔSCF's in PySCF.", "In our tests on a few gas molecules, the frozen core of this PAW file for Si made Si 2p shifts about 10% larger than all-electron ΔSCF's in PySCF with bonds to F or Cl, and about 20% with bonds to O."], "lines": [{"line": "O 1s", "atom": "O17", "which": "the O whose bonds the defect changes most, or one of several such, which is on or near a site of its own, 4.2 Å from the nearest part of the defect", "neighbours_in_r²SCAN": "2 Si at 1.65 to 1.76 Å and 1 Hf at 2.29 Å", "Bader_charge_in_r²SCAN_e": -1.61, "against": "the line of O in the perfect crystal", "shift_eV": {"r²SCAN": 1.8, "HSE06": 1.8, "PBEsol": 1.69}, "agreement_between_methods": "The three methods agree on the sign. They span 0.11 eV, or 6% of their mean size.", "parts_in_r²SCAN_eV": {"initial_state": 1.61, "screening": 0.19}, "alignment_and_images_included_in_r²SCAN_eV": 0.44, "reference_sites_in_r²SCAN": [{"neighbours": "1 Si at 1.62 Å and 2 Hf at 2.12 to 2.26 Å", "Bader_charge_e": -1.48}]}, {"line": "Hf 4f", "atom": "Hf1", "which": "the Hf whose bonds the defect changes most, or one of several such, which is on or near a site of its own, 2.3 Å from the nearest part of the defect", "neighbours_in_r²SCAN": "7 O at 1.99 to 2.27 Å", "Bader_charge_in_r²SCAN_e": 2.7, "against": "the line of Hf in the perfect crystal", "shift_eV": {"r²SCAN": 0.84, "HSE06": 0.86, "PBEsol": 0.83}, "agreement_between_methods": "The three methods agree on the sign. They span 0.03 eV, or 4% of their mean size.", "parts_in_r²SCAN_eV": {"initial_state": 0.84, "screening": 0.0}, "alignment_and_images_included_in_r²SCAN_eV": 0.47, "reference_sites_in_r²SCAN": [{"neighbours": "8 O at 2.12 to 2.26 Å", "Bader_charge_e": 2.74}]}, {"line": "Si 2p", "atom": "Si5", "which": "of the Si at and around the defect, the one with the largest initial-state shift, which is on or near a site of its own, 2.5 Å from the nearest part of the defect", "neighbours_in_r²SCAN": "4 O at 1.60 to 1.76 Å", "Bader_charge_in_r²SCAN_e": 3.16, "against": "the line of Si in the perfect crystal", "shift_eV": {"r²SCAN": 0.98, "HSE06": 1.0, "PBEsol": 0.93}, "agreement_between_methods": "The three methods agree on the sign. They span 0.07 eV, or 7% of their mean size.", "parts_in_r²SCAN_eV": {"initial_state": 0.99, "screening": -0.01}, "alignment_and_images_included_in_r²SCAN_eV": 0.47, "reference_sites_in_r²SCAN": [{"neighbours": "4 O at 1.62 Å", "Bader_charge_e": 3.19}]}], "structure_in_r²SCAN": {"shape": "A 3-fold site of O is empty. Of the host's other atoms, these have drawn together: Si–O from 3.30 to 1.76 Å. Of the host's other atoms, these have drawn apart: O–Hf from 2.26 to 3.16 Å.", "largest_force_eV_per_Å": 0.02, "triplet_above_the_closed_shell_at_this_structure_and_k_point_eV": 4.85, "nearest_and_most_shifted_atoms": {"columns": "atom, x, y and z (Å from the defect's middle), Bader charge (e), and initial-state shift (eV; Hf 4f, O 1s and Si 2p) from its own site in the perfect crystal, or for one of the defect's own atoms from its reference", "rows": ["Hf1 -0.003 -2.273 0.395 +2.70 +0.84", "O2 0.001 -0.839 2.157 -1.49 +0.88", "Hf3 -0.002 1.320 2.006 +2.73 +0.79", "O4 0.001 2.439 -0.063 -1.52 +1.09", "Si5 0.003 1.911 -1.574 +3.16 +0.99", "O6 -1.239 1.050 -2.112 -1.48 +0.42", "O7 1.245 1.056 -2.121 -1.48 +0.43", "O8 -1.997 1.165 1.442 -1.48 +0.61", "O9 1.998 1.174 1.441 -1.48 +0.62", "O10 1.191 -2.041 -1.456 -1.48 +0.73", "O11 -1.198 -2.049 -1.454 -1.48 +0.73", "O12 2.060 -2.061 0.814 -1.48 +0.56", "O13 -2.062 -2.088 0.823 -1.48 +0.53", "Si14 -0.003 -2.092 -2.562 +3.19 +0.66", "O15 -3.321 -0.012 -0.660 -1.48 +0.37", "O16 3.323 -0.001 -0.662 -1.48 +0.37", "O17 -0.003 3.012 -2.945 -1.61 +1.61", "O18 -0.004 -4.229 0.004 -1.44 +0.95", "Si19 -0.002 4.594 -2.461 +3.19 +0.79"]}, "primitive_cell_Å": ["3.2906 3.2906 2.9854", "-3.2906 -3.2906 2.9854", "3.2906 -3.2906 -2.9854"], "supercell_matrix": [[3, 1, 1], [-1, 0, 2], [-2, -3, -2]], "nearest_image_Å": 13.7}, "run_times": ["r²SCAN relaxation in VASP, with core levels and a triplet's single point (179 atoms): 990 s on 16 vCPUs (AMD EPYC).", "r²SCAN relaxation of the perfect cell in VASP, with core levels (180 atoms): 632 s on 16 vCPUs (AMD EPYC).", "r²SCAN single point in VASP, and its Bader charges in critic2, 2 runs (179 to 180 atoms): 389 to 401 s each on 16 vCPUs (Intel Xeon).", "r²SCAN single points without a core hole and with each, in VASP, from a semilocal warm-up, 4 runs (179 to 180 atoms): 908 to 1,852 s each on 16 vCPUs (AMD EPYC).", "HSE06 single point without a core hole, in VASP, from a semilocal warm-up, 2 runs (179 to 180 atoms): 2,341 to 2,858 s each on 16 vCPUs (AMD EPYC).", "HSE06 single point with a core hole, in VASP, from a semilocal warm-up, 6 runs (179 to 180 atoms): 1,976 to 2,689 s each on 16 vCPUs (AMD EPYC).", "PBEsol single points without a core hole and with each, in VASP, from a semilocal warm-up, 4 runs (179 to 180 atoms): 298 to 861 s each on 16 vCPUs (AMD EPYC).", "PBEsol single point without a core hole, in VASP, from a semilocal warm-up (180 atoms): 259 s on 16 vCPUs (AMD EPYC)."]}